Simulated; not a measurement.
{"material": "amorphous SiO₂/largely crystalline HfO₂ with an oxide layer of Cs, at 3.6×10¹⁴ cations/cm²", "family": "thinner and thicker dipole layers between amorphous silica and largely crystalline hafnia", "design": {"dopant": "Cs", "codopant": null, "share": 50, "cations": 4}, "added_cations_1e14_per_cm2": {"Cs": 3.63}, "method": "Learned potentials made this structure. NEP89 quenched the two films, and PET-MAD relaxed them, and then, with every mass set to 25 u, melted the middle of the stack at 5000 K, held it at 3200 K for 4.5 ps, cooled it to 1400 K in 9 ps and then to 100 K, and relaxed it. r²SCAN at 500 eV (PAW, Γ point, dipole correction) then relaxed it for up to 12 steps, towards 0.12 eV/Å. Atoms tagged 0 stayed where the potentials put them, and those tagged 2 moved as one body. The undoped stacks' and crystalline oxides' values were calculated beforehand in the DFT code, with the same PAW files. A threshold shift is the vacuum step of a blank, which is the same stack with a layer of HfO₂, less this stack's. The blank's layer has as many cations as this one. What HSE06 adds to the blank is taken from a blank with eight. No cell was tested for whether bonds still join the silica to the hafnia.", "check_against_measurements": "At this dose the method failed its check. With La, Al and Y, mean shifts from the blank were 0.165 V off, where predicting no shift gives 0.166, though the three came out in the measured order. From the stack with no layer, which wasn't the check's zero, they were 0.05 V off. The measured values were interpolated or scaled from other doses, and the other elements and quantities are unchecked at this one. No measured shift was compared for Cs.", "limits": "There is no silicon channel, gate metal or fixed charge, and the layer was put at the interface by hand. The potentials have no explicit long-range electrostatics. PET-MAD's energies favour large dipoles more than r²SCAN's do, so it probably exaggerates differences between layers. The slab's free faces can set its gap. The melt's height is fixed by an assumed volume for each oxide, which the added thickness mostly repeats.", "note": "This is one small glass. Its step scatters from glass to glass by 0.6 to 1.2 V, depending on the layer, so only the mean of many is a prediction. A state's shares are as the DFT code divides it among the atoms, and another division would give other shares.", "zero_of_the_shifts": "The blank only adds HfO₂ to HfO₂, which should shift nothing, yet its vacuum step lies 0.21 ± 0.05 V from that of the stack with no layer, for an unknown cause. So the zero of these shifts is unsure by about that much, and those from the blank were mostly more negative than the measured ones.", "threshold_shift_of_all_cells_V": {"mean": -1.535, "standard_error": 0.116, "cells": 126, "mean_from_the_stack_with_no_layer": -1.317}, "r2SCAN": {"vacuum_step_hafnia_less_silica_eV": -0.999, "slab_gap_eV": 3.173, "highest_filled_state_shares": {"O": 0.94, "Si": 0.05, "Hf": 0.0, "Cs": 0.01}, "lowest_empty_state_shares": {"O": 0.48, "Si": 0.0, "Hf": 0.49, "Cs": 0.03}, "threshold_shift_V": -0.662, "largest_force_left_eV_per_angstrom": 0.059, "dopants": {"Cs": {"effective_coordination_number": 6.22, "oxygen_bond_angstrom": 3.129, "share_of_its_oxygens_on_Si": 0.71, "share_of_its_oxygens_on_Hf": 0.46}}, "Si_O_Si_bridges": 45, "oxygens_on_one_Si": 6, "O_O_bonds": 0}, "structure_from_the_learned_potentials": {"cell_angstrom": [10.5, 10.5, 29.0], "elements": "O Si O O O O Si O O O Si O O O Si O O Si O Si O Si O O O Si O Si Si O Si Si O O O O Si O O O O O Si O O O O O Si Si Si Si O O O O O O O O Si O O Si Si Si O O Si O Si O O Hf O Hf Hf Hf Hf O Hf O Hf Hf O O Hf O Hf O Hf O Hf O O Hf O O O Hf O Hf O O O O O O O O O O Hf O O O O O O O O O O O Hf Hf Hf O Hf O O Hf O O O O Hf O Hf O Hf O O O Cs O Cs Cs O Cs", "tags": "010100001001101001000101011101000010001111011110110101011011111010010011112211221221121212112222111112212221122121222111122212211112121112222121111111", "positions_angstrom": [[2.121, 7.28, 5.482], [6.54, 9.593, 9.872], [10.264, 1.556, 8.217], [5.003, 6.016, 15.787], [2.691, 8.242, 7.971], [8.355, 8.876, 7.036], [4.831, 10.38, 6.365], [0.05, 10.174, 6.256], [4.448, 2.966, 13.303], [6.27, 8.581, 8.604], [0.687, 0.964, 6.993], [2.587, 9.164, 11.49], [1.282, 2.177, 10.156], [10.127, 7.461, 5.853], [1.207, 8.194, 11.556], [0.096, 8.623, 8.269], [5.405, 4.219, 6.632], [6.189, 4.991, 10.066], [1.073, 3.748, 7.822], [0.381, 2.865, 8.976], [3.674, 9.359, 5.787], [9.339, 3.52, 11.355], [3.021, 3.514, 5.959], [7.85, 9.101, 10.631], [0.8, 4.905, 5.498], [6.495, 6.36, 15.057], [6.743, 5.91, 13.482], [3.633, 1.562, 13.628], [0.868, 6.426, 6.065], [6.891, 3.593, 9.575], [1.425, 3.586, 6.246], [3.498, 0.993, 8.588], [4.831, 1.484, 5.891], [4.603, 10.494, 7.958], [6.832, 0.722, 9.571], [6.742, 6.724, 6.874], [9.913, 8.779, 6.806], [4.023, 2.496, 8.19], [3.436, 0.743, 10.172], [2.931, 3.574, 11.352], [8.52, 10.0, 13.116], [8.708, 4.737, 12.205], [6.857, 8.356, 7.118], [5.178, 4.729, 11.32], [1.234, 7.345, 12.872], [9.802, 3.771, 9.81], [7.14, 6.11, 10.737], [1.055, 6.288, 7.684], [4.494, 3.35, 11.734], [7.809, 6.097, 12.237], [1.317, 7.613, 8.574], [8.837, 9.025, 11.938], [0.813, 2.128, 5.843], [10.379, 9.119, 11.375], [2.126, 0.716, 7.736], [4.203, 0.309, 12.756], [2.122, 1.75, 12.971], [6.137, 9.443, 6.122], [8.224, 2.301, 11.323], [1.401, 7.322, 10.148], [3.84, 10.136, 11.3], [0.201, 3.208, 12.216], [5.482, 2.193, 11.158], [5.452, 5.758, 7.245], [6.899, 2.14, 10.351], [3.242, 7.932, 6.454], [4.287, 6.706, 6.638], [5.207, 9.418, 10.81], [4.372, 2.923, 6.647], [5.309, 5.519, 8.852], [1.631, 2.633, 11.677], [8.649, 7.426, 12.445], [4.456, 9.133, 19.816], [7.975, 5.654, 18.028], [2.63, 3.272, 21.497], [4.38, 4.686, 21.983], [5.156, 8.152, 16.754], [9.533, 3.168, 19.342], [4.38, 9.933, 21.996], [6.134, 5.798, 21.703], [6.394, 8.297, 19.525], [9.629, 3.268, 21.501], [0.88, 4.684, 21.983], [4.091, 1.075, 17.135], [4.295, 4.554, 19.773], [2.63, 0.546, 21.7], [9.775, 8.018, 19.257], [4.379, 8.559, 23.468], [0.592, 0.562, 18.194], [7.876, 3.311, 23.456], [4.4, 5.31, 17.763], [6.287, 7.991, 15.105], [9.631, 2.017, 23.085], [2.629, 8.52, 21.513], [4.376, 3.314, 23.454], [0.881, 9.932, 21.996], [9.331, 4.246, 17.752], [8.003, 7.076, 19.694], [0.832, 1.956, 19.542], [2.61, 8.226, 19.428], [6.101, 4.199, 17.783], [7.882, 4.684, 21.986], [0.88, 6.118, 23.514], [7.826, 9.729, 19.899], [4.381, 0.875, 23.513], [6.127, 3.274, 21.499], [6.128, 8.521, 21.513], [7.816, 4.411, 19.836], [5.943, 6.808, 18.186], [0.881, 0.874, 23.515], [0.883, 3.312, 23.454], [2.832, 4.131, 17.563], [2.63, 7.265, 23.092], [7.765, 1.88, 19.619], [7.886, 6.118, 23.517], [9.63, 0.541, 21.705], [6.132, 0.546, 21.703], [1.019, 7.132, 19.597], [7.673, 5.793, 15.959], [4.13, 2.008, 19.046], [1.213, 9.702, 19.587], [9.631, 5.796, 21.699], [9.628, 8.517, 21.512], [4.38, 6.119, 23.512], [6.039, 2.936, 19.304], [7.879, 9.931, 21.998], [6.13, 2.022, 23.084], [9.598, 9.625, 17.942], [2.444, 3.306, 19.36], [9.488, 6.911, 17.68], [6.161, 1.422, 17.591], [2.631, 2.022, 23.082], [6.588, 9.246, 17.696], [2.629, 5.798, 21.698], [0.811, 4.39, 19.884], [2.085, 1.209, 17.174], [7.842, 0.41, 18.235], [7.88, 0.873, 23.518], [9.632, 7.264, 23.092], [0.88, 8.559, 23.468], [6.132, 7.267, 23.094], [3.465, 7.183, 17.866], [7.876, 8.558, 23.47], [9.432, 1.631, 17.733], [3.915, 6.881, 12.953], [3.933, 1.442, 15.176], [0.543, 4.501, 15.475], [7.28, 1.627, 14.322], [3.947, 9.672, 16.869], [9.833, 8.299, 15.127]]}, "structure_after_r2SCAN": {"cell_angstrom": [10.5, 10.5, 29.0], "elements": "O Si O O O O Si O O O Si O O O Si O O Si O Si O Si O O O Si O Si Si O Si Si O O O O Si O O O O O Si O O O O O Si Si Si Si O O O O O O O O Si O O Si Si Si O O Si O Si O O Hf O Hf Hf Hf Hf O Hf O Hf Hf O O Hf O Hf O Hf O Hf O O Hf O O O Hf O Hf O O O O O O O O O O Hf O O O O O O O O O O O Hf Hf Hf O Hf O O Hf O O O O Hf O Hf O Hf O O O Cs O Cs Cs O Cs", "tags": "010100001001101001000101011101000010001111011110110101011011111010010011112211221221121212112222111112212221122121222111122212211112121112222121111111", "positions_angstrom": [[2.121, 7.28, 5.482], [6.541, 9.545, 9.894], [10.264, 1.556, 8.217], [5.13, 5.325, 15.624], [2.691, 8.242, 7.971], [8.355, 8.876, 7.036], [4.831, 10.38, 6.365], [0.05, 10.174, 6.256], [4.462, 2.816, 13.376], [6.27, 8.581, 8.604], [0.687, 0.964, 6.993], [2.546, 9.134, 11.438], [1.327, 2.172, 10.119], [10.127, 7.461, 5.853], [1.23, 8.092, 11.564], [0.096, 8.623, 8.269], [5.405, 4.219, 6.632], [6.148, 4.876, 10.04], [1.073, 3.748, 7.822], [0.381, 2.865, 8.976], [3.674, 9.359, 5.787], [9.393, 3.423, 11.362], [3.021, 3.514, 5.959], [7.838, 9.044, 10.668], [0.8, 4.905, 5.498], [6.6, 5.702, 14.933], [6.775, 5.449, 13.317], [3.684, 1.374, 13.629], [0.868, 6.426, 6.065], [6.809, 3.474, 9.521], [1.425, 3.586, 6.246], [3.498, 0.993, 8.588], [4.831, 1.484, 5.891], [4.603, 10.494, 7.958], [6.828, 0.661, 9.602], [6.742, 6.724, 6.874], [9.913, 8.779, 6.806], [4.023, 2.496, 8.19], [3.449, 0.72, 10.168], [2.932, 3.484, 11.455], [8.504, 9.892, 13.189], [8.946, 4.726, 12.171], [6.857, 8.356, 7.118], [5.133, 4.641, 11.293], [1.376, 7.202, 12.844], [9.803, 3.732, 9.818], [7.198, 5.916, 10.677], [1.055, 6.288, 7.684], [4.499, 3.267, 11.816], [7.852, 5.917, 12.171], [1.317, 7.613, 8.574], [8.791, 8.926, 11.997], [0.813, 2.128, 5.843], [10.347, 8.948, 11.471], [2.126, 0.716, 7.736], [4.252, 0.162, 12.713], [2.171, 1.568, 12.953], [6.137, 9.443, 6.122], [8.204, 2.287, 11.334], [1.394, 7.271, 10.13], [3.827, 10.064, 11.255], [0.204, 2.971, 12.225], [5.49, 2.122, 11.221], [5.452, 5.758, 7.245], [6.876, 2.076, 10.378], [3.242, 7.932, 6.454], [4.287, 6.706, 6.638], [5.176, 9.32, 10.764], [4.372, 2.923, 6.647], [5.309, 5.519, 8.852], [1.662, 2.49, 11.687], [8.502, 7.33, 12.465], [4.69, 8.244, 19.584], [8.189, 4.848, 17.792], [2.89, 2.376, 21.296], [4.641, 3.791, 21.782], [5.27, 7.447, 16.66], [9.798, 2.358, 19.131], [4.64, 9.038, 21.795], [6.395, 4.903, 21.501], [6.651, 7.466, 19.335], [9.889, 2.373, 21.3], [1.14, 3.788, 21.782], [4.435, 0.401, 16.984], [4.583, 3.719, 19.584], [2.89, -0.349, 21.499], [9.994, 7.19, 19.046], [4.639, 7.664, 23.267], [0.867, -0.234, 18.09], [8.136, 2.415, 23.254], [4.638, 4.508, 17.62], [6.459, 7.331, 15.074], [9.891, 1.122, 22.883], [2.89, 7.624, 21.312], [4.637, 2.419, 23.252], [1.142, 9.036, 21.795], [9.527, 3.432, 17.51], [8.247, 6.214, 19.468], [0.963, 1.015, 19.539], [2.809, 7.336, 19.272], [6.356, 3.427, 17.563], [8.142, 3.788, 21.785], [1.14, 5.222, 23.312], [8.12, 8.86, 19.698], [4.641, -0.02, 23.312], [6.388, 2.378, 21.298], [6.388, 7.626, 21.312], [8.069, 3.564, 19.627], [6.132, 6.034, 18.012], [1.141, -0.022, 23.313], [1.143, 2.417, 23.252], [3.113, 3.3, 17.407], [2.891, 6.369, 22.891], [8.041, 1.026, 19.438], [8.146, 5.222, 23.315], [9.89, -0.355, 21.504], [6.393, -0.349, 21.501], [1.21, 6.25, 19.368], [7.798, 5.028, 15.732], [4.54, 1.167, 18.962], [1.448, 8.82, 19.412], [9.892, 4.901, 21.497], [9.889, 7.622, 21.31], [4.64, 5.224, 23.311], [6.359, 2.158, 19.119], [8.139, 9.036, 21.797], [6.391, 1.126, 22.882], [9.863, 8.834, 17.775], [2.701, 2.288, 19.111], [9.692, 6.137, 17.418], [6.482, 0.692, 17.34], [2.891, 1.127, 22.881], [6.748, 8.519, 17.571], [2.889, 4.903, 21.496], [1.096, 3.464, 19.628], [2.482, 0.711, 17.482], [8.112, -0.407, 18.054], [8.141, -0.023, 23.317], [9.892, 6.369, 22.891], [1.141, 7.664, 23.267], [6.392, 6.372, 22.892], [3.633, 6.382, 17.653], [8.136, 7.663, 23.268], [9.736, 0.824, 17.552], [4.154, 7.015, 12.895], [3.952, 1.083, 15.163], [0.986, 4.406, 15.641], [7.752, 1.816, 14.553], [4.114, 9.03, 16.586], [9.891, 7.856, 14.974]]}, "run_times": ["melt and quench of 2 cells with the learned potential PET-MAD, 64 runs (150 atoms): 2,106 to 4,467 s each on 4 vCPUs (AMD EPYC, Intel Xeon).", "r²SCAN relaxation, 127 runs (150 atoms): 109 to 1,030 s each on 16 vCPUs (AMD EPYC, Intel Xeon).", "HSE06 single point, 4 runs (150 atoms): 405 to 669 s each on 16 vCPUs (AMD EPYC, Intel Xeon)."]}